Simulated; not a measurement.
{"material": "amorphous SiO₂/largely crystalline HfO₂ with an oxide layer of 75% Tc and 25% Ba", "family": "dipole layers between amorphous silica and largely crystalline hafnia", "design": {"dopant": "Tc", "codopant": "Ba", "share": 25}, "added_cations_1e14_per_cm2": {"Ba": 1.81, "Tc": 5.44}, "method": "Learned potentials made this structure. NEP89 quenched the two films, and PET-MAD relaxed them, and then, with every mass set to 25 u, melted the middle of the stack at 5000 K, held it at 3200 K for 4.5 ps, cooled it to 1400 K in 9 ps and then to 100 K, and relaxed it. r²SCAN at 500 eV (PAW, Γ point, dipole correction) then relaxed it for up to 12 steps, towards 0.12 eV/Å. Atoms tagged 0 stayed where the potentials put them, and those tagged 2 moved as one body. The undoped stacks' and crystalline oxides' values were calculated beforehand in the DFT code, with the same PAW files. A threshold shift is the vacuum step of a blank, which is the same stack with a layer of HfO₂, less this stack's. In trials with Tc alone, no chain of bonds joined the silica to the hafnia in 8 of 11 cells. The shift of such a cell is that of two separate faces with the oxide between them, and not of a bonded gate stack.", "check_against_measurements": "This method missed its check: for six elements, differences between mean shifts were 0.32 V off, where 0.25 was allowed and predicting no change gives 0.44. That supports a large change's direction, and not its size. The other quantities are unchecked. No measured shift was compared for Ba. No measured shift was compared for Tc.", "limits": "There is no silicon channel, gate metal or fixed charge, and the layer was put at the interface by hand. The potentials have no explicit long-range electrostatics. PET-MAD's energies favour large dipoles more than r²SCAN's do, so it probably exaggerates differences between layers. The slab's free faces can set its gap. The melt's height is fixed by an assumed volume for each oxide, which the added thickness mostly repeats.", "note": "This is one small glass. Its step scatters from glass to glass by 0.6 to 1.2 V, depending on the layer, so only the mean of many is a prediction. A state's shares are as the DFT code divides it among the atoms, and another division would give other shares.", "zero_of_the_shifts": "The blank only adds HfO₂ to HfO₂, which should shift nothing, yet its vacuum step lies 0.26 ± 0.05 V from that of the stack with no layer, for an unknown cause. So the zero of these shifts is unsure by about that much, and those from the blank were mostly more negative than the measured ones.", "r2SCAN": {"vacuum_step_hafnia_less_silica_eV": -0.425, "slab_gap_eV": 0.302, "highest_filled_state_shares": {"O": 0.94, "Si": 0.0, "Hf": 0.05, "Tc": 0.01, "Ba": 0.0}, "lowest_empty_state_shares": {"O": 0.48, "Si": 0.01, "Hf": 0.0, "Tc": 0.51, "Ba": 0.0}, "threshold_shift_V": -1.255, "largest_force_left_eV_per_angstrom": 0.67, "dopants": {"Ba": {"effective_coordination_number": 6.08, "oxygen_bond_angstrom": 2.847, "share_of_its_oxygens_on_Si": 0.42, "share_of_its_oxygens_on_Hf": 0.33}, "Tc": {"effective_coordination_number": 4.22, "oxygen_bond_angstrom": 1.754, "share_of_its_oxygens_on_Si": 0.11, "share_of_its_oxygens_on_Hf": 0.54}}, "Si_O_Si_bridges": 44, "oxygens_on_one_Si": 8, "O_O_bonds": 0}, "structure_from_the_learned_potentials": {"cell_angstrom": [10.5, 10.5, 32.0], "elements": "O O Si O O Si O Si Si O O O Si O O O O O O O O O O Si O O O O O Si Si O Si Si O O O O Si O O O O Si Si O Si Si Si O O Si Si O Si O O O Si O O O Si O Si O O Si O O O Si O O Hf O O O Hf O Hf O O O O O O Hf O O Hf O O O O O Hf O Hf O Hf O Hf O Hf Hf O Hf Hf Hf O Hf O O Hf O O Hf O Hf O Hf O O O O O O O O Hf Hf O Hf O O O O Hf O Hf O O O Tc O O O O O O O O O Ba O O O Ba O Tc Tc O O O O Tc Tc O O O Tc O O O", "tags": "1011100100000111101111000110011001011110001000101000001011010010000110101212212112111221121111211222112222122221212121221122122111121112222112121111111111111111111111111111111", "positions_angstrom": [[6.501, 7.468, 11.421], [4.267, 9.809, 8.934], [2.143, 1.261, 11.838], [0.54, 1.608, 11.695], [0.035, 6.358, 14.375], [1.011, 0.326, 6.887], [6.202, 9.382, 7.014], [6.99, 0.063, 11.979], [4.406, 6.244, 7.355], [1.91, 1.123, 5.785], [3.037, 5.492, 7.746], [6.726, 3.792, 5.326], [10.164, 8.204, 6.774], [1.105, 6.401, 10.15], [7.374, 0.278, 13.537], [2.435, 10.362, 12.631], [8.644, 2.979, 11.775], [7.624, 4.59, 7.744], [2.308, 8.951, 10.474], [3.886, 7.181, 20.03], [0.262, 4.346, 16.372], [2.723, 1.027, 10.336], [8.337, 10.475, 8.004], [10.288, 6.881, 9.315], [7.386, 8.302, 9.052], [1.888, 3.966, 9.484], [8.066, 9.561, 11.255], [5.408, 3.419, 7.608], [9.9, 5.67, 8.309], [2.49, 8.822, 12.088], [5.485, 8.303, 12.435], [10.489, 1.35, 7.592], [3.357, 1.663, 6.312], [1.561, 4.951, 10.721], [8.288, 2.269, 6.672], [0.307, 4.297, 11.522], [2.804, 4.993, 11.762], [4.369, 4.272, 13.901], [7.789, 8.09, 10.591], [9.252, 4.658, 5.822], [2.946, 2.609, 7.593], [0.332, 9.541, 6.161], [3.864, 7.972, 12.452], [2.288, 4.052, 7.921], [7.985, 3.82, 6.354], [8.599, 2.178, 9.308], [7.659, 2.614, 10.538], [4.647, 9.438, 7.393], [2.776, 10.155, 9.468], [0.233, 6.815, 6.139], [1.908, 10.267, 8.111], [6.268, 4.406, 8.597], [8.918, 1.454, 7.91], [4.84, 5.424, 5.99], [10.22, 2.931, 12.142], [10.433, 8.205, 8.388], [1.29, 8.024, 12.838], [6.638, 3.794, 10.05], [7.622, 9.087, 7.667], [9.135, 7.167, 10.473], [4.16, 0.255, 6.54], [5.475, 5.844, 8.564], [0.22, 7.995, 14.075], [4.175, 7.852, 7.146], [10.364, 5.351, 6.777], [8.543, 8.26, 6.614], [1.026, 4.237, 6.92], [3.009, 4.045, 13.112], [2.844, 2.487, 12.613], [4.233, 2.712, 5.396], [6.761, 1.421, 11.129], [5.255, 3.833, 6.011], [8.577, 9.524, 21.027], [6.726, 0.725, 26.614], [9.714, 7.855, 21.287], [6.729, 4.225, 26.624], [1.474, 0.723, 26.614], [3.047, 7.65, 22.661], [2.77, 9.466, 26.245], [9.956, 7.678, 18.974], [9.774, 0.671, 21.42], [9.496, 2.473, 24.855], [8.312, 0.708, 22.877], [0.402, 0.653, 23.076], [2.018, 10.075, 17.506], [9.167, 7.725, 26.666], [6.774, 5.972, 24.662], [9.688, 3.97, 21.223], [1.761, 0.948, 15.075], [6.771, 9.475, 24.657], [7.231, 5.941, 22.543], [1.101, 6.512, 20.797], [5.576, 7.937, 23.02], [5.543, 5.909, 21.466], [6.775, 2.482, 24.66], [7.254, 0.3, 18.875], [0.62, 6.081, 18.952], [1.522, 5.969, 24.662], [2.773, 2.469, 26.248], [6.726, 7.726, 26.616], [7.653, 9.141, 14.821], [2.883, 0.757, 22.922], [8.022, 9.472, 26.241], [4.242, 9.468, 24.855], [0.108, 0.723, 25.141], [8.023, 2.471, 26.245], [6.026, 8.783, 20.798], [8.023, 5.972, 26.247], [2.771, 5.967, 26.25], [0.108, 7.722, 25.141], [3.916, 7.719, 26.672], [2.013, 2.469, 22.576], [3.921, 4.218, 26.674], [8.563, 2.306, 20.969], [5.357, 7.72, 25.144], [4.001, 4.704, 19.816], [4.245, 5.97, 24.862], [1.942, 9.576, 22.603], [1.474, 7.719, 26.617], [0.111, 4.222, 25.145], [8.167, 7.749, 22.751], [7.082, 9.547, 22.547], [9.167, 0.72, 26.666], [9.494, 9.473, 24.849], [9.87, 10.487, 18.39], [3.915, 0.714, 26.668], [1.525, 2.479, 24.661], [6.115, 3.184, 20.726], [0.638, 2.339, 21.151], [5.812, 0.702, 22.909], [0.353, 8.794, 17.394], [5.362, 4.222, 25.148], [0.447, 4.345, 22.888], [7.055, 2.349, 22.534], [3.689, 9.424, 15.304], [4.247, 2.472, 24.861], [1.521, 9.47, 24.658], [9.17, 4.22, 26.668], [5.356, 0.72, 25.142], [0.389, 7.684, 23.008], [1.802, 6.039, 22.623], [1.478, 4.222, 26.623], [8.136, 4.131, 22.731], [9.495, 5.972, 24.858], [4.525, 8.03, 21.32], [8.17, 5.106, 17.622], [9.263, 8.558, 13.779], [3.024, 4.46, 22.425], [0.917, 8.558, 15.404], [3.699, 2.507, 21.248], [6.281, 6.923, 18.478], [8.847, 5.955, 21.125], [10.336, 4.372, 19.376], [8.482, 1.995, 17.085], [3.403, 6.622, 15.265], [6.061, 8.176, 13.936], [5.543, 3.937, 23.015], [0.63, 9.522, 21.078], [6.157, 2.732, 15.04], [9.095, 9.334, 16.45], [2.88, 0.216, 16.086], [6.913, 6.124, 17.143], [1.818, 4.547, 14.142], [5.528, 9.845, 11.917], [1.536, 7.039, 17.468], [7.004, 10.468, 16.236], [8.297, 0.373, 17.564], [4.637, 4.004, 21.208], [8.68, 4.556, 14.727], [4.062, 1.403, 16.452], [5.633, 5.188, 16.392], [10.397, 4.59, 14.76], [7.486, 7.307, 15.989], [10.368, 2.989, 13.771], [3.607, 9.512, 21.211]]}, "structure_after_r2SCAN": {"cell_angstrom": [10.5, 10.5, 32.0], "elements": "O O Si O O Si O Si Si O O O Si O O O O O O O O O O Si O O O O O Si Si O Si Si O O O O Si O O O O Si Si O Si Si Si O O Si Si O Si O O O Si O O O Si O Si O O Si O O O Si O O Hf O O O Hf O Hf O O O O O O Hf O O Hf O O O O O Hf O Hf O Hf O Hf O Hf Hf O Hf Hf Hf O Hf O O Hf O O Hf O Hf O Hf O O O O O O O O Hf Hf O Hf O O O O Hf O Hf O O O Tc O O O O O O O O O Ba O O O Ba O Tc Tc O O O O Tc Tc O O O Tc O O O", "tags": "1011100100000111101111000110011001011110001000101000001011010010000110101212212112111221121111211222112222122221212121221122122111121112222112121111111111111111111111111111111", "positions_angstrom": [[6.501, 7.459, 11.375], [4.267, 9.809, 8.934], [2.276, 1.396, 11.755], [0.66, 1.722, 11.672], [0.655, 6.562, 14.461], [1.011, 0.326, 6.887], [6.202, 9.382, 7.014], [7.05, 0.063, 11.923], [4.406, 6.244, 7.355], [1.91, 1.123, 5.785], [3.037, 5.492, 7.746], [6.726, 3.792, 5.326], [10.164, 8.204, 6.774], [1.142, 6.458, 10.116], [7.462, 0.275, 13.466], [2.65, 10.548, 12.585], [8.742, 3.064, 11.711], [7.624, 4.59, 7.744], [2.268, 9.076, 10.488], [3.792, 6.962, 18.905], [0.368, 4.525, 16.21], [2.782, 1.128, 10.235], [8.337, 10.475, 8.004], [10.288, 6.881, 9.315], [7.386, 8.302, 9.052], [1.889, 3.988, 9.488], [8.118, 9.54, 11.223], [5.408, 3.419, 7.608], [9.9, 5.67, 8.309], [2.55, 8.992, 12.092], [5.483, 8.32, 12.364], [10.489, 1.35, 7.592], [3.357, 1.663, 6.312], [1.64, 5.032, 10.7], [8.288, 2.269, 6.672], [0.427, 4.414, 11.605], [2.94, 5.134, 11.665], [4.563, 4.321, 13.799], [7.8, 8.069, 10.58], [9.252, 4.658, 5.822], [2.946, 2.609, 7.593], [0.332, 9.541, 6.161], [3.868, 8.057, 12.362], [2.288, 4.052, 7.921], [7.985, 3.82, 6.354], [8.599, 2.178, 9.308], [7.699, 2.66, 10.54], [4.647, 9.438, 7.393], [2.788, 10.211, 9.453], [0.233, 6.815, 6.139], [1.908, 10.267, 8.111], [6.268, 4.406, 8.597], [8.918, 1.454, 7.91], [4.84, 5.424, 5.99], [10.3, 3.013, 12.127], [10.433, 8.205, 8.388], [1.293, 8.371, 12.865], [6.65, 3.816, 10.054], [7.622, 9.087, 7.667], [9.134, 7.13, 10.463], [4.16, 0.255, 6.54], [5.475, 5.844, 8.564], [0.338, 8.182, 14.159], [4.175, 7.852, 7.146], [10.364, 5.351, 6.777], [8.543, 8.26, 6.614], [1.026, 4.237, 6.92], [3.23, 4.17, 12.978], [3.025, 2.632, 12.447], [4.233, 2.712, 5.396], [6.832, 1.453, 11.132], [5.255, 3.833, 6.011], [8.324, 9.051, 20.248], [6.552, 0.277, 25.698], [9.376, 7.334, 20.499], [6.555, 3.777, 25.708], [1.301, 0.275, 25.698], [2.802, 7.276, 21.57], [2.596, 9.018, 25.329], [9.36, 7.335, 18.335], [9.493, 0.228, 20.498], [9.322, 2.025, 23.939], [8.034, 0.305, 21.977], [0.055, -0.123, 22.138], [1.889, 10.091, 17.598], [8.993, 7.277, 25.75], [6.6, 5.524, 23.746], [9.561, 3.488, 20.455], [1.765, 0.977, 15.112], [6.597, 9.027, 23.741], [6.943, 5.343, 21.653], [0.638, 5.988, 19.956], [5.248, 7.593, 22.036], [5.207, 5.467, 20.5], [6.601, 2.034, 23.744], [6.869, 0.307, 18.608], [-0.074, 5.59, 18.132], [1.349, 5.521, 23.746], [2.599, 2.021, 25.332], [6.553, 7.278, 25.699], [7.669, 9.126, 14.705], [2.57, 0.36, 21.961], [7.848, 9.024, 25.324], [4.069, 9.02, 23.939], [-0.065, 0.275, 24.224], [7.849, 2.023, 25.328], [5.742, 8.557, 19.882], [7.849, 5.524, 25.331], [2.597, 5.519, 25.334], [-0.066, 7.274, 24.225], [3.742, 7.271, 25.756], [1.984, 2.177, 21.669], [3.747, 3.769, 25.758], [8.369, 1.92, 20.142], [5.183, 7.271, 24.228], [3.897, 4.234, 18.588], [4.071, 5.522, 23.945], [1.629, 9.172, 21.626], [1.3, 7.271, 25.701], [-0.062, 3.774, 24.229], [7.826, 7.191, 21.86], [6.82, 9.126, 21.675], [8.993, 0.272, 25.749], [9.32, 9.025, 23.933], [9.54, 10.59, 18.304], [3.741, 0.266, 25.752], [1.351, 2.031, 23.745], [6.037, 2.959, 19.767], [0.475, 1.833, 20.477], [5.557, 0.289, 22.011], [0.141, 8.759, 17.556], [5.188, 3.774, 24.232], [0.372, 3.907, 22.042], [6.811, 1.95, 21.643], [3.546, 9.29, 15.394], [4.074, 2.024, 23.945], [1.347, 9.022, 23.742], [8.997, 3.772, 25.752], [5.183, 0.272, 24.226], [0.199, 7.318, 22.104], [1.57, 5.642, 21.683], [1.304, 3.774, 25.706], [8.015, 3.672, 21.959], [9.321, 5.524, 23.942], [4.224, 7.804, 20.32], [8.505, 5.061, 17.141], [9.306, 8.419, 13.813], [2.918, 4.234, 21.317], [0.823, 8.869, 15.519], [3.619, 2.214, 20.346], [6.57, 6.634, 18.414], [8.567, 5.411, 20.175], [10.306, 3.736, 18.662], [8.134, 2.024, 16.834], [3.28, 6.552, 15.822], [6.077, 8.221, 13.847], [5.457, 3.609, 22.114], [0.416, 9.009, 19.893], [5.935, 2.489, 15.051], [8.914, 9.437, 16.397], [2.761, 0.119, 16.16], [7.076, 6.015, 16.956], [2.016, 4.529, 14.047], [5.586, 9.863, 11.834], [1.186, 6.957, 17.279], [6.771, 10.434, 16.038], [7.986, 0.411, 17.368], [4.501, 3.742, 20.085], [9.043, 5.168, 14.284], [4.015, 1.223, 16.559], [5.799, 5.041, 16.319], [10.672, 4.787, 14.542], [7.374, 7.321, 15.879], [10.405, 3.096, 13.757], [3.266, 9.228, 20.158]]}, "run_times": ["melt and quench of 2 cells with the learned potential PET-MAD, 64 runs (175 atoms): 2,248 to 10,662 s each on 4 vCPUs (AMD EPYC, Intel Xeon).", "r²SCAN relaxation, 127 runs (175 atoms): 218 to 2,602 s each on 16 vCPUs (AMD EPYC, Intel Xeon).", "HSE06 single point, 2 runs (175 atoms): 895 to 1,028 s each on 16 vCPUs (AMD EPYC)."]}